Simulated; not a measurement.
{"formula": "FrRhF6", "space_group": "R-3", "property": "magnetocrystalline anisotropy and orbital moments", "method": {"name": "r²SCAN with spin–orbit coupling, in the projected form, by second variation, and then self-consistently", "program": "dft", "known_error": "Our tests hardly cover such a crystal, and so don't give its error. r²SCAN has no unique form for spins that can tilt. On 60 random magnets with small cells, in the DFT code but with older PAW data and coarser k-meshes, the spin–orbit part in its multicollinear form, which we trust less, differed from the projected form's by a median of 21%, and had the other sign for 6."}, "notes": ["In the calculated order, spins are opposed in all of the Rh–Rh pairs at 5.30 Å and in none at 7.06 Å. The real crystal's pattern can be another.", "With 4d and 5d ions we have set three insulators against measurements, whose sizes are uncertain by a factor of two or three. For SrRu₂O₆ and NaOsO₃ r²SCAN gave the measured easy axis, but a smaller size, by up to about five times, or fifteen with canting left out. For (NH₄)₂ReF₆, with rubidium standing in for its ammonium, it gave about twice the size that a powder's susceptibility suggests, and the other sign.", "The anisotropy is for 0 K, and includes the dipolar energy. We haven't tested the orbital moments against measurements.", "The remaining notes are on the crystal's structure and ground state.", "Nearly all the compounds of Fr from which the hull is built are copies of like elements' compounds, so a missing competing phase is likelier than usual.", "The magnetic orders were compared without spin–orbit coupling, which is strong on Rh, and can change which is lowest.", "r²SCAN can choose the wrong magnetic order, or give one to a crystal that really has none."], "caution": "The crystal's structure or ground state is in some doubt; see the notes after the results.", "values": {"anisotropy_constant_MJ_per_m3": -12.2, "anisotropy_energy_meV_per_magnetic_atom": -11, "easy_plane_at_right_angles_to": "c", "direction_is_clear_of_the_known_error": null, "orbital_moments_μB": {"spins along c": {"Rh": -0.007, "F": 0.005}, "spins along a": {"Rh": 0.142, "F": 0.014}}}, "structure": {"cell": {"a": 7.91, "c": 8.081}, "sites": [["Fr", "3a", 0, 0, 0], ["Rh", "3b", 0, 0, 0.5], ["F", "18f", 0.0422, 0.2114, 0.6325]], "relaxed_in": "r²SCAN", "starting_structure": "a guess, made by putting other elements into another crystal's structure, with its cell estimated from like compounds, by learned potentials and a fit to DFT's volumes"}, "ground_state": {"method": "r²SCAN", "program": "dft", "energy_above_hull_meV_per_atom": 0, "magnetic_order": "antiferromagnetic"}, "notes_on_the_results": {"notes": ["These values may be far off, even in sign, since it is an insulator whose Rh has 3 of one spin's d orbitals, and 1 of the other's, over 80% full. If its 4d or 5d ion has four d electrons, as its orbitals' occupations suggest, spin–orbit coupling may really cancel the moment.", "Spin–orbit coupling is added to the collinear state by second variation, and then self-consistently. In r²SCAN the spin moments within atomic spheres are Rh ±1.02, F ±0.11 μB. Without spin–orbit coupling, and on a rough k-mesh, the gap is about 0.4 eV. With the coupling, the narrowest in the self-consistent runs is 0.35 eV.", "The spins come out lying in the plane at right angles to c. Along c they cost 11.12 meV per magnetic atom more, so K = −12.21 MJ/m³.", "In meV per magnetic atom, the energy along a less that along c is made of −11.04 from spin–orbit coupling in second variation, −0.08 from making it self-consistent and +0.00 from the dipolar fields between the atoms (without a sample's shape). Half the change in each element's spin–orbit energy is Fr +0.69, Rh −11.79, F −0.76. That splits what two elements cause together equally between them, and would add up to the first part if second order were exact.", "Orbital moments are means over a site's atoms, projected on orthogonalised (Löwdin) atomic orbitals, in second variation, and positive where parallel to the atom's spin.", "The dipolar part is summed over the spin density of the run without spin–orbit coupling. It leaves out each atom's field on itself, taking an atom to be all the points that lie nearest to it.", "In its projected form, r²SCAN sees the spin density only along the direction that is being tested, so a tilt of the spins away from that direction has no exchange field.", "The finest k-mesh has 512 points, with a smearing of 0.05 eV. The directions are compared by their free energies at that smearing. The PAW data and the cutoff, of 627 eV, are the defaults of the DFT code.", "The remaining notes are on the crystal's structure and ground state.", "Without a U, the gap in r²SCAN of a compound with moments on an open d shell can be several times too narrow."]}, "run_times": {"this_property": ["r²SCAN single point (16 atoms, 4×4×4 k-mesh, spin-polarised): 13 s on 16 vCPUs (Intel Xeon).", "NumPy and SciPy, dipolar sum over the spin density: 6 s on 16 vCPUs (Intel Xeon).", "r²SCAN single point with force-theorem magnetic anisotropy, continued from the converged state (16 atoms, 4×4×4 k-mesh, 8×8×8 k-mesh for the non-self-consistent bands, spin-polarised): 1.9 min on 16 vCPUs (Intel Xeon).", "r²SCAN+SOC single point, 2 runs (16 atoms, 8×8×8 k-mesh, non-collinear): 2.9 to 11 min each on 16 vCPUs (Intel Xeon).", "r²SCAN+SOC single point, with a descent to any lower state, 2 runs (16 atoms, 8×8×8 k-mesh, non-collinear): 6.0 to 11 min each on 16 vCPUs (Intel Xeon).", "Together these used 8.8 vCPU-hours."]}}